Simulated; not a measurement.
{"formula": "Sc2FeAuC", "space_group": "P4/mmm", "property": "Mössbauer parameters", "of": {"nucleus": "197Au"}, "method": {"name": "r²SCAN", "program": "dft", "known_error": "Those of linear gold(I) were 11 to 38% too small, and those of square-planar gold(III) up to 1.9 mm/s off, most of all where the measured one is near zero. These runs use the DFT code's usual PAW data, as the ground state did."}, "notes": ["The hyperfine field rests on the calculated magnetic order, leaves out its orbital and dipolar parts, which can be as large, and isn't given as a value. It has hardly been tested at this nucleus, and may be several times off.", "Spin–orbit coupling is left out, which can move the gradients at and beside Au. In our tests it moved some heavy elements' by next to nothing, and Bi's in Bi₂Se₃ by over half.", "The gradients are those of the magnetic state, whose order, uneven filling of the orbitals or slight distortion can give a site a gradient or an asymmetry that the structure's symmetry forbids.", "The line was fitted to shifts from −1.47 to +2.45 mm/s, so one outside that range may be further off.", "The remaining notes are on the crystal's structure and ground state.", "r²SCAN can give a metal moments that are too large, or that the real one lacks, and can choose the wrong order."], "values": {"sites": {"Au": {"isomer_shift_mm_per_s": null, "quadrupole_splitting_mm_per_s": 0.5, "Vzz_1e21_V_per_m2": 4.75, "asymmetry": 0, "Vzz_axis": "along c", "contact_hyperfine_field_T": null}}}, "structure": {"cell": {"a": 4.583, "c": 3.702}, "sites": [["Sc", "2e", 0, 0.5, 0.5], ["Fe", "1a", 0, 0, 0], ["Au", "1c", 0.5, 0.5, 0], ["C", "1b", 0, 0, 0.5]], "relaxed_in": "r²SCAN", "starting_structure": "a calculated one from the Open Quantum Materials Database"}, "ground_state": {"method": "r²SCAN", "program": "dft", "energy_above_hull_meV_per_atom": 0, "magnetic_order": "antiferromagnetic"}, "notes_on_the_results": {"notes": ["The parameters are for atoms at rest. Velocities are for the γ ray of 77.3 keV. The splitting has the sign of eQVzz, for the ground level's tabulated quadrupole moment Q of +547 mb (Stone, IAEA, INDC(NDS)-0833, 2021).", "At Au the isomer shift comes out as +5.74 mm/s.", "At Au the calculation gives a contact hyperfine field of size 58.9 T.", "By Löwdin's projections in the DFT code, Au's d orbitals hold 9.61 electrons, and dxy + dx²−y² − (dxz + dyz)/2 − dz² is +0.02, with z along the axis of Vzz. These counts move charge from anions to cations, so they compare only between sites with like neighbours, and to about 0.03 electron. A positive imbalance makes Vzz more positive, but uneven p orbitals, which aren't counted, often outweigh it.", "The isomer shift is against a source in Pt, from the density at the nucleus by a straight line that is fitted to the measured shifts of 12 sites. It misses those by nearly a fifth of their range, so the shift isn't given as a value."]}, "run_times": {"this_property": ["r²SCAN single point with electric field gradients (10 atoms, 2,592 k-points, spin-polarised): 42 s on 16 vCPUs (Intel Xeon).", "r²SCAN single point with electric field gradients on a coarser k-mesh as a check (10 atoms, 1,210 k-points, spin-polarised): 2.6 min on 4 vCPUs (Intel Xeon).", "r²SCAN single point (10 atoms, 576 k-points, spin-polarised): 26 s on 16 vCPUs (AMD EPYC).", "Together these used 29 vCPU-minutes."]}}